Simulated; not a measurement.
{"formula": "Co3B", "space_group": "Pnma", "property": "dilute substitutional solute", "of": {"solute": "Sn"}, "method": {"name": "r²SCAN supercell, relaxed in a fixed cell and corrected for its strain", "program": "dft", "known_error": "In pure non-magnetic metals, plain r²SCAN missed 22 measured heats of solution by 0.13 eV on average and up to 0.5, 32 changes of volume by 0.6 Å³ and up to 3.8, with transition metals' the worst, and 18 bindings with a vacancy by 0.07 eV and up to 0.2, and all three heats at saturation were 0.3 to 0.7 eV too high; no compound was checked; no magnet was checked in this functional."}, "notes": ["One atom of Sn took the place of one of Co or B in a ferromagnetic supercell of 96 atoms that repeats every 9.4 Å, and the atoms were relaxed in the fixed cell. Each of three unlike sites was calculated.", "An element's sites are numbered in the order in which the structure lists them.", "The remaining notes are on the crystal's structure and ground state.", "r²SCAN puts the magnetic metals Cr, Fe and Co too low in energy beside many of their compounds, so one that has been made can seem unstable, most of all where that element is among its competing phases.", "r²SCAN can give a metal moments that are too large, or that the real one lacks, and can choose the wrong order."], "structure": {"cell": {"a": 5.11, "b": 6.571, "c": 4.403}, "sites": [["Co", "4c", 0.0229, 0.25, 0.1345], ["Co", "8d", 0.1837, 0.0594, 0.6507], ["B", "4c", 0.3801, 0.25, 0.9392]], "relaxed_in": "r²SCAN", "starting_structure": "a measured one from the Crystallography Open Database"}, "values": {"replaces": "Co", "site": ["Co", "4c", 0.0229, 0.25, 0.1345], "heat_of_solution_from_its_element_eV": 1.79, "chemical_potential_of_the_replaced_atom_for_that_heat_from_its_element_eV": 0.0, "heat_of_solution_at_saturation_eV": 1.79, "change_of_volume_Å3_per_solute_atom": 8.3}, "ground_state": {"method": "r²SCAN", "program": "dft", "energy_above_hull_meV_per_atom": 36, "magnetic_order": "ferromagnetic"}, "notes_on_the_results": {"notes": ["Its heat of solution on Co1 is 1.79 eV, counted from grey Sn (space group Fd-3m). By these energies the host lies above a mixture of other phases, and so can't grow in equilibrium. The conditions that those would set stand in for its growth, with a chemical potential, counted from the element at 0 K, of 0.00 eV for Co. The heat would be 2.21 eV on Co2 and 4.23 eV on B. None of the compounds of Sn that were calculated would form first in that growth, so the heat at saturation is the same. The higher the heat at saturation, the less dissolves. The host lies 36 meV per atom above its competing phases of other formulas, and is taken as level with them for the chemical potentials, which is a convention: setting them by the host and some of those phases could move a heat by many times that much. r²SCAN puts grey tin about 0.1 eV too low beside the metal, which raises a heat that is counted from it.", "With the Sn on Co1, relaxing moves the nearest atoms: 2 B by 0.30 Å outwards on average. The Sn ends 0.04 Å off the site, and as nearest neighbours has 3 B at 2.31 to 2.72 Å and 11 Co at 2.55 to 2.76 Å. By the cell's stress and the host's bulk modulus, each atom of Sn would swell the crystal by 8.3 Å³, or 89% of a mean atom's volume. For the fixed cell's strain, 0.04 eV has been taken off its energy there. For a large misfit, larger cells changed the heats by up to 0.2 eV in our three tests, and may change them by more. The solute is set against the supercell relaxed without it, which lies 0.03 eV under the undistorted crystal. The Sn has next to no moment. It changes the crystal's net moment by −3.47 μB.", "On Co2 the Sn would change the volume by +9.3 Å³, and has 3 B at 2.30 to 2.43 Å and 9 Co at 2.50 to 2.71 Å. On B it would change the volume by +20.1 Å³, and has 9 Co at 2.33 to 2.58 Å.", "No site between the atoms was calculated. Each cell was relaxed again after the Sn had been pushed 0.3 Å off its place, so that no symmetry could hold it. That gained no more than 0.02 eV. A lower form may still have been missed. Zero-point motion and the entropy of vibrations are left out."]}, "run_times": {"this_property": ["Choice of a supercell: 1 s on 16 vCPUs (AMD EPYC).", "r²SCAN single point (16 atoms, 1,080 k-points, spin-polarised): 63 s on 16 vCPUs (AMD EPYC).", "r²SCAN single point, 2 runs (16 atoms, 1,080 k-points, spin-polarised): 40 to 55 s each on 16 vCPUs (AMD EPYC).", "r²SCAN single point, 6 runs (96 atoms, 180 k-points, spin-polarised): 10 to 22 min each on 32 vCPUs, summing to 1.8 h.", "r²SCAN relaxation in a fixed cell, 9 runs (96 atoms, 18 k-points, spin-polarised): from 5.2 min (5 steps) to 8.5 min (8 steps) on 16 vCPUs (AMD EPYC), summing to 61 min.", "Together these used 75 vCPU-hours.", "Its runs, timed or not, include those on the perfect crystal, but not any shared ones behind its elements' energies and its competing phases."]}}